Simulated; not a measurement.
{"formula": "Ag4Br3Cl", "space_group": "Pmmn", "property": "relaxed structure and formation energy", "method": {"name": "r²SCAN+rVV10", "program": "dft"}, "notes": ["A learned potential took the relaxation's first steps, and DFT finished it. No distortion of lower symmetry was looked for, except any that an order of spins or orbitals brings, so the crystal may be unstable against one.", "The hull is built from a list of measured and predicted phases of these elements, in the same method. Most of those were relaxed by a learned potential and then loosely by DFT, which in a few left the potential's cell as it was.", "In our tests the cohesive energies of 22 transition metals missed by 0.4 eV per atom on average, and a compound carries its elements' errors in proportion.", "A label such as Ag1 counts that element's sites, in the structure's order.", "The formation energy is relative to fcc Ag, solid Br₂ and Cl₂ molecules.", "r²SCAN+rVV10 puts Cu's and Ag's filled d levels too high, so such a compound's gap is typically 1 to 2 eV too narrow, and can close."], "caution": "Some of these results are doubtful; see the notes after them.", "structure": {"origin_choice": 2, "cell": {"a": 5.851, "b": 9.039, "c": 8.182}, "sites": [["Ag", "2a", 0.25, 0.25, 0.1914], ["Ag", "2b", 0.25, 0.75, 0.1321], ["Ag", "4e", 0.25, 0.0053, 0.6704], ["Br", "2a", 0.25, 0.25, 0.8608], ["Br", "4e", 0.25, 0.5124, 0.3391], ["Cl", "2b", 0.25, 0.75, 0.8194]], "relaxed_in": "r²SCAN+rVV10", "before_relaxation": {"source": "a calculated one from the Alexandria database", "space_group": "Pmn2_1", "cell": {"a": 8.851, "b": 7.664, "c": 7.162}, "sites": [["Ag", "2a", 0, 0.1543, 0], ["Ag", "2a", 0, 0.829, 0.4862], ["Ag", "4b", 0.2453, 0.6697, 0.002], ["Br", "2a", 0, 0.1627, 0.6184], ["Br", "4b", 0.2486, 0.332, 0.1199], ["Cl", "2a", 0, 0.8303, 0.1183]]}}, "values": {"formation_energy_eV_per_atom": -0.428, "energy_above_hull_meV_per_atom": 67, "cohesive_energy_eV_per_atom": 2.73, "band_gap_eV": 1.49, "gap_is_direct": false, "least_direct_gap_eV": 1.66, "density_g_per_cm3": 5.42, "volume_Å3_per_atom": 27.04, "magnetic_order": "none", "dimensions_of_bonding": 3, "is_polar": false, "nearest_neighbours_Å": {"Ag–Cl": 2.56, "Ag–Br": 2.66}, "neighbours": {"Ag1": "3 Br (2 at 2.66 and 1 at 2.71 Å) and 2 Cl at 2.93 Å [AgBr₃Cl₂ trigonal bipyramid]", "Ag2": "1 Cl at 2.56 Å and 4 Br (2 at 2.74 and 2 at 2.93 Å) [AgClBr₄ trigonal bipyramid]", "Ag3": "1 Cl at 2.61 Å and 4 Br (1 at 2.71, 1 at 2.72 and 2 at 2.93 Å) [AgClBr₄ trigonal bipyramid]", "Br1": "5 Ag (3 at 2.71 and 2 at 2.93 Å)", "Br2": "5 Ag at 2.66 to 2.93 Å", "Cl": "5 Ag (1 at 2.56, 2 at 2.61 and 2 at 2.93 Å)"}, "shortest_distances_of_other_pairs_Å": {"Ag–Ag": 3.89}, "lowest_mixture_of_other_formulas": [{"formula": "AgBr", "space_group": "Fm-3m", "share_of_atoms": 0.75, "formation_energy_eV_per_atom": -0.436, "structure_is_from": "the Materials Project"}, {"formula": "AgCl", "space_group": "Fm-3m", "share_of_atoms": 0.25, "formation_energy_eV_per_atom": -0.673, "structure_is_from": "the Materials Project"}], "energy_above_that_mixture_meV_per_atom": 67}, "notes_on_the_results": {"notes": ["The crystal's relaxation moved far from the starting structure.", "The crystal's relaxation began in space group Pmn2_1 with 16 atoms in the primitive cell, and ended within 0.03 Å of the higher symmetry of space group Pmmn.", "Through its 3 Br and 2 Cl, Ag1 shares edges with 6 Ag, and corners with 8 Ag (Ag–Br/Cl–Ag 114 to 177°). Through their 4 Br and 1 Cl, Ag2 and Ag3 each share edges with 6 Ag, and corners with 8 Ag (Ag–Cl/Br–Ag 110 to 178°).", "Another structure of this formula, one from Alexandria in space group Pmn2_1, lies 11 meV per atom above the crystal.", "No moments survive from a start with parallel spins.", "The band gap is indirect, from the zone-boundary point k = (0.5, 0.5, 0) to Γ. The least direct gap lies at Γ. Here k is in the reciprocal axes of the conventional cell."], "on_the_method": {"known_error": "On compounds with a large volume per atom in our tests, it missed measured formation enthalpies by 0.06 eV per atom and volumes by 1.7% on average. Its competing phases and elements may have used any of our builds. Put on one zero, their energies agreed within 0.13 meV per atom in nine of ten, but about one magnetic run in fifty ended in another state."}}, "run_times": {"relaxation_and_ground_state": ["The learned potential PET-MAD, first guess at the structure, which DFT may not use (16 atoms): 12 s on 4 vCPUs (AMD EPYC).", "r²SCAN+rVV10 single point (16 atoms, 24 k-points, spin-polarised): 36 s on 4 vCPUs (Intel Xeon).", "r²SCAN+rVV10 single point (16 atoms, 90 k-points): 14 s on 16 vCPUs (Intel Xeon).", "r²SCAN+rVV10 relaxation, 2 runs (16 atoms, 24 k-points): 30 s (11 steps) and 36 s (12 steps) on 16 vCPUs (Intel Xeon).", "r²SCAN+rVV10 single point with band energies (16 atoms, 24 k-points, bands at 36 k-points): 14 s on 16 vCPUs (Intel Xeon).", "r²SCAN+rVV10 single point with band energies (16 atoms, 24 k-points, bands at 8 k-points): 16 s on 4 vCPUs (Intel Xeon).", "Together these used 29 vCPU-minutes."]}}